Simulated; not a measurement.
{"subject": "A step of wet etching: the Ge–Sn bond of Ge(OH)₃–SnH₃, attacked in water by F⁻, with 3 further water molecules", "context": "The cluster is a free molecule that stands for one site of GeSn, with no lattice to hold it. The etchant is met in ammonium fluoride and buffered HF. Clusters and etchants are crossed systematically, so this needn't be a workable etch, and one step's rate isn't a film's etch rate.", "cluster_smiles": "[OH][Ge:1]([OH])([OH])[SnH3:2]", "etchant_smiles": "[F-:3]", "numbered_atoms": "1 is the centre, 2 leaves it, and 3 or an atom like it attacks. Protons on N, O, S and halogens are free to move, so the names are of the starting forms.", "total_charge": -1, "method": {"search": "A learned potential (OrbMol-v2), with a correction for the solvent that we fitted to DFT, searched at random for the complexes, intermediates and saddles, with protons passing directly or by way of the other molecules. It kept only paths on which the named etchant breaks the named bond, though a water may bind the centre too, and which leave the cluster's other bonds whole. So an attack by another of the molecules, on another bond or on a capping group may be faster. Most of that search ran on a quicker network that we taught to copy the potential, which then refined the lowest. All structures are closed shells, so no path by way of radicals, or of the solid's own electrons and holes, was searched.", "structures_and_vibrations": "B3LYP-D4 in PySCF, in a C-PCM continuum of water with SMD's radii (but at least 2 Å for metals), then converged the lowest candidates, followed each saddle downhill to both its ends by relaxations in short steps, and gave the vibrations, by differences of its forces. Its basis is def2-SVP on H to F, and def2-TZVP on heavier atoms without the main groups' f functions, with diffuse functions on N, chalcogens and halogens. Every structure, vibration and energy here is from DFT or beyond. ", "energies": "Final energies are single points by PySCF, in the def2-TZVPD basis with density fitting, in SMD's continuum of water at 25 °C, with SMD18's radii for Br and I and at least 2 Å for each metal. Elements past Kr have def2's scalar-relativistic core potentials, and there is no other relativity, no spin–orbit coupling and no counterpoise correction. The second continuum is C-PCM, with 1.2 times the van der Waals radii (1.32 Å for H, and at least 2.4 Å for metals) and no surface tensions. The values in a vacuum are on the same structures. There most ions with two or more negative charges don't bind their last electrons, which only the basis holds in. CCSD(T) is a composite estimate of its basis limit in a vacuum, with ωB97M-V's solvation energy added: Hartree–Fock in quadruple zeta, MP2's correlation extrapolated from triple and quadruple zeta (both by PySCF), and Psi4's DLPNO-CCSD(T) less its local MP2 in triple zeta, with its normal cut-offs, but for a tight one on pairs and looser ones on triples. The bases are jun-cc-pV(n+d)Z for H, B to F and Al to Cl, cc-pwCVnZ for the d block, and aug-cc-pwCVnZ less its highest diffuse shell for the heavier p block, with core potentials from Cu on. The d block's outer cores and the heavier p block's d shells are correlated, and other cores are frozen. On 14 small reactions of ours, the local approximation was 0.014 eV (0.6% of their mean size) from canonical CCSD(T) on average, and at most 0.04 eV (3%), and bound every complex a little too weakly.", "charges_and_bond_orders": "Charges, Wiberg's bond orders (both in intrinsic atomic orbitals) and frontier levels are ωB97M-V's in SMD. Atoms are numbered by their lines in that point's own structure, and angles are in degrees.", "free_energies": "A free energy adds to each method's energy the zero-point and thermal terms of a rigid rotor and harmonic oscillator, with Grimme's free-rotor entropy for soft modes, at 1 mol/L. Each state is the lowest arrangement that was found for it, with no symmetry number or entropy of conformers, so values are for one bond. Changes of conformer and of hydrogen bonds, the moves of protons away from an intermediate's centre or within the reactants' and products' complexes, and a metal's uptake of water are all taken to be fast.", "barriers_and_rates": "The barrier is the largest rise in free energy along the path, from the separate reactants, their complex, or any intermediate that is reached before that rise's top. B3LYP-D4, with estimated thermal terms, judges which minima off the path are so reached. But where such a minimum seemed deep enough to raise the barrier, and its way in lay within about 30 kJ/mol of that top, ωB97M-V at 25 °C settles it for all methods. Every method's barrier is along the path that is lowest by ωB97M-V, which needn't be its own lowest. Rates are Eyring's, with no tunnelling or recrossing. The continuum is that of pure water at 25 °C at every temperature, which is a rough stand-in for a hot or concentrated bath, and its own entropy is counted in the energy. Bringing molecules together costs a gas's entropy here, so a barrier from the separate reactants probably grows too fast with temperature, by roughly 15 kJ/mol in 100 K, and these rates give no reliable activation energy."}, "known_errors": "These calculations missed their check against measurements, in every method. On 31 measured rates of molecules in water, ωB97M-V's barriers are 13 kJ/mol (17%) off on average, which is over a hundredfold in rate. It orders 49 of 53 clearly different pairs of molecules' rates rightly, but its differences are about as far off as the measured ones are large. Against 19 etch rates of Si, Ge and their compounds, each taken as one site's barrier, it's 27 kJ/mol (30%) off, and orders only 16 of 21 clear pairs rightly, so it doesn't predict selectivities. Its 22 activation energies are 30 kJ/mol (51%) too low on average. No molecule tested an oxidation, fluoride's attack on Si, or any bond of Si or Ge but Si–O, and nothing tested HfO₂, ZrO₂, a low-k film or any III–V compound but AlN. In our own tests, three new searches in place of the one, with an earlier and less thorough way of following them up, moved 102 barriers by 4 kJ/mol (6%) on average, 13 of them by over 10, and by at most 26. Converging and vibrating the structures again in a triple-zeta basis on every atom moved 21 smaller cases' barriers by 1.2 kJ/mol (1.4%) on average, and by at most 4. The forces leave out the grid's response. Adding it, on a finer grid, moved 34 structures' free energies by 0.3 kJ/mol on average (0.4% of a typical barrier), and by at most 3.", "separate_reactants": {"about": "The zero of every level is the cluster alone at 1 mol/L, and the etchant together with its waters at 1 mol/L, each in the continuum.", "cluster": {"centre": "Ge2", "centre's_charge": 1.27, "centre's_neighbours": [{"atoms": "Ge2–Sn5", "group": "SnH₃, which leaves", "length_ang": 2.63, "bond_order": 0.86, "charge": 0.58}, {"atoms": "Ge2–O1", "group": "OH", "length_ang": 1.817, "bond_order": 0.73, "charge": -0.89, "hydrogen_bonds_accepted": 0, "angle_from_the_leaving_atom": 115}, {"atoms": "Ge2–O3", "group": "OH", "length_ang": 1.804, "bond_order": 0.75, "charge": -0.89, "hydrogen_bonds_accepted": 0, "angle_from_the_leaving_atom": 118}, {"atoms": "Ge2–O4", "group": "OH", "length_ang": 1.81, "bond_order": 0.74, "charge": -0.89, "hydrogen_bonds_accepted": 0, "angle_from_the_leaving_atom": 117}], "highest_filled_eV": -9.668, "lowest_empty_eV": 0.619}, "etchant_with_its_waters": {"molecules": "F⁻ + 3 H₂O", "highest_filled_eV": -11.043, "imaginary_modes_counted_as_real_per_cm": ["44i"]}}, "mechanism": "associative: the centre takes a new group, and the bond breaks afterwards", "lowest_path_found": [{"point": "the reactants' complex", "molecules": "GeSnH₆O₃ + F⁻ + 3 H₂O", "free_energy_at_25_C_kJ_per_mol": {"ωB97M-V": 29.5, "PBE0-D3(BJ)": 25.8, "r²SCAN-D4": 20.6, "LC-ωPBE-D3(BJ)": 34.4, "ωB97M-V in C-PCM": 16.0}, "energy_without_thermal_terms_by_ωB97M-V_kJ_per_mol": -51.4, "centre": "Ge2", "centre's_charge": 1.23, "centre's_neighbours": [{"atoms": "Ge2–Sn5", "group": "SnH₃, which leaves", "length_ang": 2.617, "bond_order": 0.89, "charge": 0.6}, {"atoms": "Ge2–O1", "group": "OH", "length_ang": 1.835, "bond_order": 0.68, "charge": -0.86, "hydrogen_bonds_accepted": 1, "angle_from_the_leaving_atom": 114}, {"atoms": "Ge2–O3", "group": "OH", "length_ang": 1.789, "bond_order": 0.81, "charge": -0.92, "hydrogen_bonds_accepted": 0, "angle_from_the_leaving_atom": 113}, {"atoms": "Ge2–O4", "group": "OH", "length_ang": 1.802, "bond_order": 0.78, "charge": -0.91, "hydrogen_bonds_accepted": 0, "angle_from_the_leaving_atom": 111}]}, {"point": "saddle 1", "what": "Between the two ends of its descents, Ge2–F6 forms.", "unstable_mode_per_cm": "76i", "that_mode_mostly_changes": ["Ge2–F6"], "free_energy_at_25_C_kJ_per_mol": {"ωB97M-V": 43.9, "PBE0-D3(BJ)": 48.2, "r²SCAN-D4": 39.1, "LC-ωPBE-D3(BJ)": 51.9, "ωB97M-V in C-PCM": 26.3}, "energy_without_thermal_terms_by_ωB97M-V_kJ_per_mol": -33.0, "centre": "Ge2", "centre's_charge": 1.25, "centre's_neighbours": [{"atoms": "Ge2–Sn5", "group": "SnH₃, which leaves", "length_ang": 2.605, "bond_order": 0.87, "charge": 0.58}, {"atoms": "Ge2–O1", "group": "OH", "length_ang": 1.817, "bond_order": 0.72, "charge": -0.9, "hydrogen_bonds_accepted": 0, "angle_from_the_leaving_atom": 121}, {"atoms": "Ge2–O3", "group": "OH", "length_ang": 1.851, "bond_order": 0.66, "charge": -0.86, "hydrogen_bonds_accepted": 1, "angle_from_the_leaving_atom": 111}, {"atoms": "Ge2–O4", "group": "OH", "length_ang": 1.813, "bond_order": 0.73, "charge": -0.86, "hydrogen_bonds_accepted": 1, "angle_from_the_leaving_atom": 119}, {"atoms": "Ge2–F6", "group": "F", "length_ang": 2.432, "bond_order": 0.16, "charge": -0.73, "hydrogen_bonds_accepted": 1, "angle_from_the_leaving_atom": 74}]}, {"point": "intermediate 1", "what": "an adduct", "molecules": "GeSnH₆O₃F⁻ + 3 H₂O", "free_energy_at_25_C_kJ_per_mol": {"ωB97M-V": 37.6, "PBE0-D3(BJ)": 41.4, "r²SCAN-D4": 30.9, "LC-ωPBE-D3(BJ)": 47.4, "ωB97M-V in C-PCM": 15.5}, "energy_without_thermal_terms_by_ωB97M-V_kJ_per_mol": -41.9, "centre": "Ge2", "centre's_charge": 1.29, "centre's_neighbours": [{"atoms": "Ge2–Sn5", "group": "SnH₃, which leaves", "length_ang": 2.62, "bond_order": 0.87, "charge": 0.52}, {"atoms": "Ge2–O1", "group": "OH", "length_ang": 1.906, "bond_order": 0.57, "charge": -0.89, "hydrogen_bonds_accepted": 1, "angle_from_the_leaving_atom": 100}, {"atoms": "Ge2–O3", "group": "OH", "length_ang": 1.833, "bond_order": 0.69, "charge": -0.85, "hydrogen_bonds_accepted": 1, "angle_from_the_leaving_atom": 124}, {"atoms": "Ge2–O4", "group": "OH", "length_ang": 1.838, "bond_order": 0.68, "charge": -0.86, "hydrogen_bonds_accepted": 1, "angle_from_the_leaving_atom": 122}, {"atoms": "Ge2–F6", "group": "F", "length_ang": 1.985, "bond_order": 0.38, "charge": -0.7, "hydrogen_bonds_accepted": 0, "angle_from_the_leaving_atom": 88}]}, {"point": "saddle 2", "what": "Between the two ends of its descents, Ge2–Sn5 breaks.", "unstable_mode_per_cm": "47i", "that_mode_mostly_changes": ["Ge2–Sn5"], "free_energy_at_25_C_kJ_per_mol": {"ωB97M-V": 96.3, "PBE0-D3(BJ)": 93.0, "r²SCAN-D4": 85.4, "LC-ωPBE-D3(BJ)": 116.0, "ωB97M-V in C-PCM": 73.4}, "energy_without_thermal_terms_by_ωB97M-V_kJ_per_mol": 23.3, "centre": "Ge2", "centre's_charge": 1.79, "centre's_neighbours": [{"atoms": "Ge2–Sn5", "group": "SnH₃, which leaves", "length_ang": 3.564, "bond_order": 0.13, "charge": -0.17}, {"atoms": "Ge2–O1", "group": "OH", "length_ang": 1.784, "bond_order": 0.75, "charge": -0.83, "hydrogen_bonds_accepted": 1, "angle_from_the_leaving_atom": 79}, {"atoms": "Ge2–O3", "group": "OH", "length_ang": 1.771, "bond_order": 0.79, "charge": -0.85, "hydrogen_bonds_accepted": 0, "angle_from_the_leaving_atom": 82}, {"atoms": "Ge2–O4", "group": "OH", "length_ang": 1.762, "bond_order": 0.8, "charge": -0.85, "hydrogen_bonds_accepted": 1, "angle_from_the_leaving_atom": 80}, {"atoms": "Ge2–F6", "group": "F", "length_ang": 1.772, "bond_order": 0.6, "charge": -0.59, "hydrogen_bonds_accepted": 0, "angle_from_the_leaving_atom": 177}]}, {"point": "intermediate 2", "what": "an intermediate with the bond broken and a new group on the centre", "molecules": "GeH₃O₃F + SnH₃⁻ + 3 H₂O", "free_energy_at_25_C_kJ_per_mol": {"ωB97M-V": 92.6, "PBE0-D3(BJ)": 86.2, "r²SCAN-D4": 77.9, "LC-ωPBE-D3(BJ)": 111.9, "ωB97M-V in C-PCM": 66.4}, "energy_without_thermal_terms_by_ωB97M-V_kJ_per_mol": 18.6, "centre": "Ge2", "centre's_charge": 1.83, "centre's_neighbours": [{"atoms": "Ge2–Sn5", "group": "SnH₃, which leaves", "length_ang": 4.187, "bond_order": 0, "charge": -0.16}, {"atoms": "Ge2–O1", "group": "OH", "length_ang": 1.764, "bond_order": 0.79, "charge": -0.86, "hydrogen_bonds_accepted": 1, "angle_from_the_leaving_atom": 84}, {"atoms": "Ge2–O3", "group": "OH", "length_ang": 1.767, "bond_order": 0.8, "charge": -0.87, "hydrogen_bonds_accepted": 0, "angle_from_the_leaving_atom": 57}, {"atoms": "Ge2–O4", "group": "OH", "length_ang": 1.754, "bond_order": 0.83, "charge": -0.89, "hydrogen_bonds_accepted": 0, "angle_from_the_leaving_atom": 89}, {"atoms": "Ge2–F6", "group": "F", "length_ang": 1.762, "bond_order": 0.62, "charge": -0.58, "hydrogen_bonds_accepted": 0, "angle_from_the_leaving_atom": 159}]}, {"point": "saddle 3", "what": "Between the two ends of its descents, Ge2–O7 forms.", "unstable_mode_per_cm": "75i", "that_mode_mostly_changes": ["Ge2–O7"], "free_energy_at_25_C_kJ_per_mol": {"ωB97M-V": 97.9, "PBE0-D3(BJ)": 98.8, "r²SCAN-D4": 86.6, "LC-ωPBE-D3(BJ)": 119.6, "ωB97M-V in C-PCM": 67.5}, "energy_without_thermal_terms_by_ωB97M-V_kJ_per_mol": 25.1, "centre": "Ge2", "centre's_charge": 1.82, "centre's_neighbours": [{"atoms": "Ge2–Sn5", "group": "SnH₃, which leaves", "length_ang": 4.626, "bond_order": 0, "charge": -0.21}, {"atoms": "Ge2–O1", "group": "OH", "length_ang": 1.771, "bond_order": 0.77, "charge": -0.84, "hydrogen_bonds_accepted": 1, "angle_from_the_leaving_atom": 43}, {"atoms": "Ge2–O3", "group": "OH", "length_ang": 1.758, "bond_order": 0.82, "charge": -0.88, "hydrogen_bonds_accepted": 0, "angle_from_the_leaving_atom": 131}, {"atoms": "Ge2–O4", "group": "OH", "length_ang": 1.769, "bond_order": 0.79, "charge": -0.86, "hydrogen_bonds_accepted": 0, "angle_from_the_leaving_atom": 75}, {"atoms": "Ge2–F6", "group": "F", "length_ang": 1.768, "bond_order": 0.61, "charge": -0.59, "hydrogen_bonds_accepted": 0, "angle_from_the_leaving_atom": 124}, {"atoms": "Ge2–O7", "group": "OH₂", "length_ang": 2.874, "bond_order": 0.07, "charge": -0.79, "hydrogen_bonds_accepted": 1, "angle_from_the_leaving_atom": 55}], "other_imaginary_modes_counted_as_real_per_cm": ["63i"]}, {"point": "intermediate 3", "what": "an intermediate with the bond broken and a new group on the centre", "molecules": "GeH₅O₄F + SnH₃⁻ + 2 H₂O", "free_energy_at_25_C_kJ_per_mol": {"ωB97M-V": 80.8, "PBE0-D3(BJ)": 82.7, "r²SCAN-D4": 67.1, "LC-ωPBE-D3(BJ)": 101.1, "ωB97M-V in C-PCM": 58.7}, "energy_without_thermal_terms_by_ωB97M-V_kJ_per_mol": 8.2, "centre": "Ge2", "centre's_charge": 1.77, "centre's_neighbours": [{"atoms": "Ge2–Sn5", "group": "SnH₃, which leaves", "length_ang": 5.077, "bond_order": 0, "charge": -0.19}, {"atoms": "Ge2–O1", "group": "OH", "length_ang": 1.795, "bond_order": 0.73, "charge": -0.89, "hydrogen_bonds_accepted": 0, "angle_from_the_leaving_atom": 115}, {"atoms": "Ge2–O3", "group": "OH", "length_ang": 1.794, "bond_order": 0.73, "charge": -0.89, "hydrogen_bonds_accepted": 0, "angle_from_the_leaving_atom": 108}, {"atoms": "Ge2–O4", "group": "OH", "length_ang": 1.791, "bond_order": 0.74, "charge": -0.87, "hydrogen_bonds_accepted": 0, "angle_from_the_leaving_atom": 35}, {"atoms": "Ge2–F6", "group": "F", "length_ang": 1.846, "bond_order": 0.5, "charge": -0.64, "hydrogen_bonds_accepted": 0, "angle_from_the_leaving_atom": 125}, {"atoms": "Ge2–O9", "group": "OH₂", "length_ang": 2.004, "bond_order": 0.41, "charge": -0.71, "hydrogen_bonds_accepted": 0, "angle_from_the_leaving_atom": 58}]}, {"point": "saddle 4", "what": "Between the two ends of its descents, H20 moves from O9 to Sn5.", "unstable_mode_per_cm": "1242i", "that_mode_mostly_changes": ["O9–H20", "Sn5–H20"], "free_energy_at_25_C_kJ_per_mol": {"ωB97M-V": 108.1, "PBE0-D3(BJ)": 109.4, "r²SCAN-D4": 86.2, "LC-ωPBE-D3(BJ)": 120.0, "ωB97M-V in C-PCM": 78.6}, "energy_without_thermal_terms_by_ωB97M-V_kJ_per_mol": 41.4, "centre": "Ge2", "centre's_charge": 1.76, "centre's_neighbours": [{"atoms": "Ge2–Sn5", "group": "SnH₄, which leaves", "length_ang": 4.396, "bond_order": 0, "charge": 0.17}, {"atoms": "Ge2–O1", "group": "OH", "length_ang": 1.815, "bond_order": 0.68, "charge": -0.85, "hydrogen_bonds_accepted": 1, "angle_from_the_leaving_atom": 65}, {"atoms": "Ge2–O3", "group": "OH", "length_ang": 1.802, "bond_order": 0.72, "charge": -0.89, "hydrogen_bonds_accepted": 0, "angle_from_the_leaving_atom": 75}, {"atoms": "Ge2–O4", "group": "OH", "length_ang": 1.805, "bond_order": 0.72, "charge": -0.89, "hydrogen_bonds_accepted": 0, "angle_from_the_leaving_atom": 132}, {"atoms": "Ge2–F6", "group": "F", "length_ang": 1.885, "bond_order": 0.47, "charge": -0.66, "hydrogen_bonds_accepted": 0, "angle_from_the_leaving_atom": 138}, {"atoms": "Ge2–O9", "group": "OH", "length_ang": 1.894, "bond_order": 0.54, "charge": -0.8, "hydrogen_bonds_accepted": 1, "angle_from_the_leaving_atom": 42}], "other_changing_bonds": [{"atoms": "Sn5–H20", "length_ang": 1.932, "bond_order": 0.64}, {"atoms": "O9–H20", "length_ang": 1.322, "bond_order": 0.31}]}, {"point": "the products' complex", "molecules": "GeH₄O₄F⁻ + SnH₄ + 2 H₂O", "free_energy_at_25_C_kJ_per_mol": {"ωB97M-V": 28.6, "PBE0-D3(BJ)": 46.1, "r²SCAN-D4": 26.9, "LC-ωPBE-D3(BJ)": 35.5, "ωB97M-V in C-PCM": 8.4}, "energy_without_thermal_terms_by_ωB97M-V_kJ_per_mol": -37.5, "centre": "Ge2", "centre's_charge": 1.75, "centre's_neighbours": [{"atoms": "Ge2–Sn5", "group": "SnH₄, which leaves", "length_ang": 4.571, "bond_order": 0, "charge": 0.64}, {"atoms": "Ge2–O1", "group": "OH", "length_ang": 1.807, "bond_order": 0.72, "charge": -0.9, "hydrogen_bonds_accepted": 0}, {"atoms": "Ge2–O3", "group": "OH", "length_ang": 1.81, "bond_order": 0.71, "charge": -0.9, "hydrogen_bonds_accepted": 0}, {"atoms": "Ge2–O4", "group": "OH", "length_ang": 1.86, "bond_order": 0.6, "charge": -0.87, "hydrogen_bonds_accepted": 1}, {"atoms": "Ge2–F6", "group": "F", "length_ang": 1.908, "bond_order": 0.45, "charge": -0.67, "hydrogen_bonds_accepted": 0}, {"atoms": "Ge2–O7", "group": "OH", "length_ang": 1.818, "bond_order": 0.68, "charge": -0.85, "hydrogen_bonds_accepted": 1}], "imaginary_modes_counted_as_real_per_cm": ["8i"]}], "barrier": {"at_25_C_kJ_per_mol": {"ωB97M-V": 108.1, "PBE0-D3(BJ)": 109.4, "r²SCAN-D4": 86.6, "LC-ωPBE-D3(BJ)": 120.0, "ωB97M-V in C-PCM": 78.6}, "range_over_the_methods_kJ_per_mol": 41.4, "that_range_as_percent_of_ωB97M-V's_barrier": 38, "by_ωB97M-V_it_runs": "from the separate reactants to saddle 4", "its_parts_by_ωB97M-V_kJ_per_mol": {"energy_in_a_vacuum": -98.6, "the_continuum": 140.1, "zero_point_energy": 1.3, "thermal_enthalpy": -7.0, "minus_T_times_entropy": 72.3}, "the_same_rise_by_the_structures'_B3LYP-D4_kJ_per_mol": 132.0}, "rates": [{"celsius": 25, "barrier_by_ωB97M-V_kJ_per_mol": 108.1, "log10_of_the_rate_per_second_with_1_mol_per_L_of_etchant": {"ωB97M-V": -6.1, "PBE0-D3(BJ)": -6.4, "r²SCAN-D4": -2.4, "LC-ωPBE-D3(BJ)": -8.2, "ωB97M-V in C-PCM": -1.0}, "log10_of_the_dilute_rate_constant_from_the_separate_reactants_by_ωB97M-V_L_per_mol_s": -6.1}, {"celsius": 80, "barrier_by_ωB97M-V_kJ_per_mol": 120.8, "log10_of_the_rate_per_second_with_1_mol_per_L_of_etchant": {"ωB97M-V": -5.0, "PBE0-D3(BJ)": -5.2, "r²SCAN-D4": -1.8, "LC-ωPBE-D3(BJ)": -6.8, "ωB97M-V in C-PCM": -0.6}}], "another_path": {"mechanism": "associative: the centre takes a new group, and the bond breaks afterwards", "points": ["the reactants' complex", "saddle 1", "intermediate 1", "saddle 2", "intermediate 2", {"point": "saddle 5", "what": "Between the two ends of its descents, H10 moves from O1 to Sn5.", "unstable_mode_per_cm": "1128i", "that_mode_mostly_changes": ["O1–H10", "Sn5–H10"], "free_energy_at_25_C_kJ_per_mol": {"ωB97M-V": 129.8, "PBE0-D3(BJ)": 121.8, "r²SCAN-D4": 105.0, "LC-ωPBE-D3(BJ)": 139.6, "ωB97M-V in C-PCM": 104.8}, "energy_without_thermal_terms_by_ωB97M-V_kJ_per_mol": 67.5, "centre": "Ge2", "centre's_charge": 1.78, "centre's_neighbours": [{"atoms": "Ge2–Sn5", "group": "SnH₄, which leaves", "length_ang": 4.283, "bond_order": 0, "charge": 0.23}, {"atoms": "Ge2–O1", "group": "O", "length_ang": 1.733, "bond_order": 0.94, "charge": -0.97, "hydrogen_bonds_accepted": 2, "angle_from_the_leaving_atom": 44}, {"atoms": "Ge2–O3", "group": "OH", "length_ang": 1.777, "bond_order": 0.78, "charge": -0.9, "hydrogen_bonds_accepted": 0, "angle_from_the_leaving_atom": 155}, {"atoms": "Ge2–O4", "group": "OH", "length_ang": 1.777, "bond_order": 0.77, "charge": -0.91, "hydrogen_bonds_accepted": 0, "angle_from_the_leaving_atom": 76}, {"atoms": "Ge2–F6", "group": "F", "length_ang": 1.778, "bond_order": 0.59, "charge": -0.59, "hydrogen_bonds_accepted": 0, "angle_from_the_leaving_atom": 101}], "other_changing_bonds": [{"atoms": "O1–H10", "length_ang": 1.381, "bond_order": 0.26}, {"atoms": "Sn5–H10", "length_ang": 1.894, "bond_order": 0.69}]}, "the products' complex"], "barrier_at_25_C_kJ_per_mol": {"ωB97M-V": 129.8, "PBE0-D3(BJ)": 121.8, "r²SCAN-D4": 105.0, "LC-ωPBE-D3(BJ)": 139.6, "ωB97M-V in C-PCM": 104.8}}, "net_reaction": {"about": "That bond's reaction with the neutral reagent, between separate molecules in the continuum with no explicit water, each at 1 mol/L but for water, which is pure. Against eight measured equilibria, ωB97M-V's net reactions are 28 kJ/mol (109%) too favourable for the four in which HF replaces a borate's OH, and 6 (47%) off on average for the rest. Against the NBS tables (Wagman et al., J. Phys. Chem. Ref. Data 11, Suppl. 2, 1982), ωB97M-V in SMD hydrates a lone HF 14 kJ/mol (43%) too weakly, and a water 4 kJ/mol (16%) too strongly, which by itself makes the side with HF too high.", "smiles": "F + [OH][Ge]([OH])([OH])[SnH3] >> [OH][Ge]([OH])([OH])[F] + [SnH4]", "free_energy_at_25_C_kJ_per_mol": {"ωB97M-V": -19.3, "PBE0-D3(BJ)": -7.8, "r²SCAN-D4": -21.0, "LC-ωPBE-D3(BJ)": -19.7, "CCSD(T)": -11.5, "ωB97M-V in C-PCM": -28.1}, "energy_without_thermal_terms_by_ωB97M-V_kJ_per_mol": -8.1}, "other_saddles_or_held_points": {"about": "These are the structures' own B3LYP-D4 energies, with no thermal terms, above the reactants' complex. None is on the paths above.", "list": [{"between": ["the reactants' complex", "an adduct"], "is_a_saddle": true, "energy_kJ_per_mol": 74.7, "changing_bonds_ang": ["Ge–O 2.05", "F–H 1.20", "O–H 1.32", "O–H 1.12", "O–H 1.16"]}, {"between": ["intermediate 2", "a side reaction's product"], "is_a_saddle": true, "energy_kJ_per_mol": 112.3, "changing_bonds_ang": ["Ge–Sn 3.34"]}, {"between": ["intermediate 3", "an intermediate with the bond broken and a new group on the centre"], "is_a_saddle": true, "energy_kJ_per_mol": 114.9, "changing_bonds_ang": ["O–H 1.54", "O–H 1.20", "O–H 1.22", "O–H 1.03"]}, {"between": ["intermediate 3", "intermediate 1"], "is_a_saddle": true, "energy_kJ_per_mol": 125.3, "changing_bonds_ang": ["Ge–Sn 3.30", "Ge–O 2.06"]}, {"between": ["the products' complex", "an intermediate with the bond broken and a new group on the centre"], "is_a_saddle": true, "energy_kJ_per_mol": 130.3, "changing_bonds_ang": ["Sn–H 1.98", "O–H 1.28"]}, {"between": ["the reactants' complex", "a side reaction's product"], "is_a_saddle": true, "energy_kJ_per_mol": 141.5, "changing_bonds_ang": ["Ge–O 2.03", "Ge–O 2.07", "O–H 1.12", "O–H 1.34"]}]}, "starts_in_the_search": 7992, "series": ["M(OH)₃–M′H₃, in which what changes is the elements M and M′", "Ge(OH)₃–SnH₃ with each etchant"], "structures_ang": {"the separate cluster": ["O -2.094 -0.642 -0.150", "Ge -0.361 -0.566 0.392", "O 0.138 -2.298 0.310", "O -0.402 -0.466 2.198", "Sn 1.116 1.217 -0.856", "H -2.398 0.211 -0.502", "H 0.283 -2.593 -0.602", "H -0.485 0.450 2.508", "H 2.706 1.077 -0.251", "H 0.452 2.754 -0.523", "H 1.045 0.856 -2.523"], "the reactants' complex": ["O -0.001 -1.596 -0.515", "Ge 1.315 -0.325 -0.648", "O 0.589 0.826 -1.809", "O 1.437 0.451 0.973", "Sn 3.628 -1.265 -1.434", "F -1.600 1.891 -0.956", "O -0.754 1.995 1.511", "O -2.532 -0.469 -0.288", "O -2.525 -0.019 2.401", "H 0.221 -2.287 0.130", "H -0.266 1.243 -1.479", "H 0.642 1.009 1.193", "H 4.201 -2.330 -0.228", "H 4.702 0.047 -1.646", "H 3.384 -2.094 -2.908", "H -1.365 1.367 1.956", "H -1.098 2.033 0.576", "H -2.265 0.445 -0.578", "H -1.689 -0.972 -0.365", "H -2.620 -0.233 1.434", "H -3.403 0.283 2.680"], "saddle 1": ["O -1.039 -1.087 0.972", "Ge 0.215 -0.577 -0.239", "O -0.877 -0.621 -1.733", "O 0.340 1.232 -0.237", "Sn 2.364 -2.004 -0.602", "F 1.401 -0.534 1.884", "O -3.413 0.297 -1.419", "O -2.144 2.501 -0.165", "O 2.043 1.907 1.892", "H -0.564 -1.088 1.822", "H -0.831 -1.479 -2.182", "H 0.927 1.570 0.477", "H 2.358 -3.306 0.506", "H 2.397 -2.625 -2.205", "H 3.727 -1.003 -0.354", "H -2.515 -0.107 -1.539", "H -3.853 -0.267 -0.766", "H -2.694 1.798 -0.573", "H -1.245 2.100 -0.156", "H 1.563 2.364 2.598", "H 1.841 0.927 2.019"], "intermediate 1": ["O 1.170 0.504 -0.135", "Ge 0.117 -0.904 0.601", "O -1.133 0.359 1.052", "O -0.154 -1.635 -1.064", "Sn 1.828 -1.938 2.294", "F -1.203 -2.234 1.257", "O -1.977 2.086 -0.929", "O 0.675 2.880 -1.260", "O -1.581 0.016 -2.811", "H 2.053 0.182 -0.370", "H -1.875 -0.101 1.474", "H -0.699 -2.431 -0.954", "H 3.394 -1.259 2.101", "H 1.929 -3.633 2.048", "H 1.299 -1.652 3.901", "H -1.755 1.471 -0.189", "H -1.118 2.534 -1.095", "H 0.985 3.556 -0.639", "H 0.896 2.008 -0.827", "H -1.788 0.777 -2.225", "H -1.063 -0.584 -2.228"], "saddle 2": ["O 0.832 -1.957 0.682", "Ge 0.880 -0.379 1.512", "O -0.122 -0.153 2.955", "O 1.101 1.063 0.523", "Sn -2.300 -0.239 -0.091", "F 2.454 -0.540 2.310", "O -0.802 3.095 0.981", "O 2.017 -1.905 -1.869", "O 0.816 0.571 -2.069", "H -0.081 -2.108 0.365", "H -1.063 -0.121 2.703", "H 0.995 0.885 -0.463", "H -2.965 1.412 0.147", "H -1.936 0.070 -1.826", "H -3.900 -0.952 -0.444", "H -0.115 2.407 0.848", "H -1.626 2.637 0.736", "H 1.718 -2.004 -0.939", "H 2.984 -1.845 -1.817", "H 1.254 -0.314 -2.118", "H -0.141 0.378 -2.126"], "intermediate 2": ["O 1.530 -0.749 0.653", "Ge 2.038 0.495 -0.490", "O 1.697 0.116 -2.182", "O 1.616 2.109 0.048", "Sn -1.845 0.100 -2.006", "F 3.801 0.509 -0.468", "O 0.112 -2.737 -0.408", "O -0.192 -0.003 2.679", "O -0.828 2.175 1.125", "H 1.038 -1.512 0.225", "H 0.719 0.144 -2.347", "H 0.686 2.156 0.426", "H -3.417 -0.057 -2.852", "H -2.566 1.138 -0.717", "H -2.151 -1.395 -1.029", "H -0.123 -3.390 0.270", "H -0.736 -2.303 -0.644", "H 0.310 0.236 3.473", "H 0.485 -0.293 2.023", "H -1.469 1.840 0.464", "H -0.705 1.424 1.756"], "saddle 3": ["O 0.861 -1.181 -0.090", "Ge 1.622 -0.215 1.184", "O 0.676 -0.120 2.664", "O 2.496 1.237 0.676", "Sn 0.397 0.395 -3.235", "F 2.981 -1.213 1.715", "O -0.254 1.747 0.239", "O -1.909 0.254 1.911", "O -1.756 -1.989 0.405", "H 0.749 -0.682 -0.946", "H -0.288 0.042 2.489", "H 1.827 1.897 0.414", "H 0.041 2.057 -3.803", "H -0.681 -0.348 -4.459", "H 1.839 0.252 -4.288", "H -0.339 1.378 -0.660", "H -0.995 1.357 0.750", "H -2.029 -0.600 1.421", "H -2.677 0.357 2.492", "H -1.756 -2.825 0.896", "H -0.806 -1.800 0.222"], "intermediate 3": ["O 0.391 3.117 0.636", "Ge 0.059 1.534 1.412", "O 1.223 0.805 2.567", "O -1.357 0.586 0.864", "Sn -1.519 -2.140 -1.717", "F -0.945 2.291 2.764", "O 0.156 0.984 -2.392", "O 1.727 -1.799 0.308", "O 1.256 0.775 -0.005", "H -0.089 3.819 1.104", "H 0.943 0.993 3.476", "H -1.184 0.078 0.049", "H -1.576 -3.347 -3.042", "H -2.892 -2.905 -0.854", "H -0.318 -3.132 -0.792", "H -0.425 1.762 -2.423", "H 0.883 0.893 -0.933", "H 1.720 -2.021 1.253", "H 0.970 -2.298 -0.073", "H 1.436 -0.209 0.113", "H -0.459 0.216 -2.314"], "saddle 4": ["O -1.530 -0.364 0.451", "Ge -0.340 -1.665 0.879", "O 0.591 -1.522 2.416", "O -0.135 -3.065 -0.241", "Sn 1.317 2.406 0.787", "F -1.708 -2.589 1.789", "O 0.558 -0.352 -2.652", "O -1.419 1.304 -1.705", "O 1.069 -0.742 0.012", "H -2.414 -0.598 0.774", "H 0.085 -1.928 3.137", "H -0.785 -3.752 -0.023", "H 2.808 3.306 0.577", "H 0.860 2.986 2.378", "H 0.250 3.413 -0.187", "H -0.141 0.317 -2.444", "H 1.271 0.149 -3.077", "H -0.987 2.111 -1.379", "H -1.494 0.730 -0.902", "H 1.215 0.520 0.378", "H 0.929 -0.666 -0.968"], "the products' complex": ["O -0.636 2.060 2.033", "Ge -0.297 1.646 0.307", "O 0.823 2.641 -0.709", "O 1.078 0.535 0.885", "Sn 1.065 -1.600 -2.608", "F -1.722 2.807 -0.205", "O -1.191 0.285 -0.500", "O -1.754 -1.874 1.183", "O 0.511 -1.304 2.769", "H -1.380 2.680 2.071", "H 0.315 3.335 -1.157", "H 1.506 0.095 0.134", "H 2.112 -0.705 -1.589", "H 2.020 -2.548 -3.671", "H 0.099 -0.527 -3.523", "H -1.994 0.633 -0.920", "H -0.999 -1.790 1.807", "H 0.080 -2.629 -1.663", "H 0.766 -0.626 2.085", "H -1.601 -1.134 0.554", "H 1.201 -1.982 2.718"], "saddle 5": ["O 0.079 -1.470 0.007", "Ge 1.217 -0.953 1.208", "O 0.638 -1.024 2.887", "O 2.019 0.594 0.859", "Sn 0.815 -0.512 -3.033", "F 2.609 -2.054 1.302", "O -1.822 0.420 0.194", "O -1.798 0.229 2.941", "O 0.205 2.216 -0.413", "H 0.430 -1.123 -1.283", "H -0.253 -0.592 2.966", "H 1.399 1.210 0.387", "H 0.832 1.237 -3.194", "H -0.256 -0.923 -4.354", "H 2.361 -0.895 -3.755", "H -1.217 -0.361 0.044", "H -2.605 0.273 -0.358", "H -1.939 0.318 1.967", "H -2.511 -0.354 3.246", "H 0.394 2.099 -1.360", "H -0.598 1.665 -0.257"]}, "run_times": ["search by a learned potential (OrbMol-v2) plus a model of solvation, 3 runs (10 to 21 atoms): 81 to 1,152 s each on 16 vCPUs (AMD EPYC, Intel Xeon).", "convergence of saddles, with the descents to their ends, by B3LYP-D4 in C-PCM water, in PySCF, 14 runs (21 atoms): 71 to 951 s each on 8 vCPUs (AMD EPYC, Intel Xeon).", "relaxation of the lowest candidates by B3LYP-D4 in C-PCM water, in PySCF, 8 runs (21 atoms): 41 to 419 s each on 8 vCPUs (AMD EPYC, Intel Xeon).", "vibrations by B3LYP-D4 in C-PCM water, in PySCF, 10 runs (21 atoms): 400 to 607 s each on 16 vCPUs (AMD EPYC, Intel Xeon).", "def2-TZVPD single points in PySCF, in four functionals in SMD water, and in ωB97M-V also in C-PCM and a vacuum, 18 runs (2 to 21 atoms): 11 to 735 s each on 4 vCPUs (AMD EPYC, Intel Xeon).", "relaxation of the lowest candidates by B3LYP-D4 in C-PCM water, in PySCF, 5 runs (2 to 11 atoms): 12 to 164 s each on 4 vCPUs (AMD EPYC, Intel Xeon).", "vibrations by B3LYP-D4 in C-PCM water, in PySCF, 5 runs (2 to 11 atoms): 7 to 258 s each on 4 vCPUs (AMD EPYC, Intel Xeon).", "search by a learned potential (OrbMol-v2) plus a model of solvation, 3 runs (2 to 8 atoms): 11 to 182 s each on 4 vCPUs (AMD EPYC)."]}